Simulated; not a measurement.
{"formula": "SrRu4P3", "space_group": "P4/mmm", "property": "orbital make-up of the electronic states", "method": {"name": "r²SCAN, with Löwdin's projections of the states", "program": "our DFT code", "known_error": "In our tests on 61 crystals, our DFT code and VASP agreed within 0.05 eV on a centre and 1 point on a share nine times in ten, but another choice of orbitals often changes a share by 10 to 60% of itself, and typically moves a centre by 0.1 eV, or by 0.3 for an early metal's d and 0.7 for a metal's p."}, "notes": ["Our DFT code projects the states on free atoms' orbitals, made orthogonal by Löwdin's method, and our own script averages over energy, so counts and shares are approximate.", "A shell's centre is the mean energy of the middle 80% of its filled states, over all its element's atoms, and its marks are the means around their 10% and 90% points. Its count includes its share of the bonds, so a formally empty shell has one too.", "Energies are from the Fermi level, and states are counted down to −12 eV, or −17 for P 3p. A shell may have gaps between its marks, so its centre is a mean and needn't be a level. Weight in a distant band can pull a mark far out, and the centre too.", "Densities of states are of both spins, and are converged to about 5%, except beside narrow peaks and in dips. Those at the Fermi level are averaged over about 0.1 eV, so beside a steep edge they take in its tail.", "The rest of the states lies in shells that aren't named, such as most elements' outer s, or in no orbital, as between the atoms. Most metals' empty p shells aren't projected on, so their neighbours' counts and shares take in part of that weight.", "The empty d shell of Sr is projected on for the shares, and not for the counts.", "The d shell of Sr is wide enough to take in part of the neighbours' states, so its weight at the Fermi level can be too high."], "values": {"filled_shells": {"Ru 4d": {"electrons_per_atom": 7.5, "centre_eV": -2.66, "lower_mark_eV": -5.7, "upper_mark_eV": -0.5}, "P 3p": {"electrons_per_atom": 3.5, "centre_eV": -4.78, "lower_mark_eV": -6.4, "upper_mark_eV": -2.0}}, "states_at_the_fermi_level_per_eV_per_atom": 0.64, "mean_states_per_eV_per_atom_in_ranges_from_the_fermi_level": {"−1.5 to 0 eV": 0.98, "−0.3 to 0 eV": 0.76, "0 to 0.3 eV": 0.55, "0 to 1.5 eV": 0.38}, "shares_at_the_fermi_level_percent": {"Ru 4d": 76, "P 3p": 11, "Sr 4d": 5, "the rest": 8}, "states_at_the_fermi_level_per_eV_per_atom_of_its_element": {"Sr 4d": 0.27, "Ru 4d": 0.97, "P 3p": 0.18}}, "structure": {"cell": {"a": 3.991, "c": 8.352}, "sites": [["Sr", "1a", 0, 0, 0], ["Ru", "4i", 0, 0.5, 0.3352], ["P", "1b", 0, 0, 0.5], ["P", "2h", 0.5, 0.5, 0.2035]], "relaxed_in": "r²SCAN", "starting_structure": "a calculated one from the Alexandria database"}, "ground_state": {"method": "r²SCAN", "program": "our DFT code", "energy_above_hull_meV_per_atom": 69, "magnetic_order": "none"}, "notes_on_the_results": {"notes": ["Within 1.5 eV of the Fermi level the density of states, per eV and atom and averaged over about 0.1 eV, is highest (1.35) at −1.30 eV. It stays above half of that from −1.93 to −0.08 eV, which reaches beyond those 1.5 eV. Within 1.5 eV of the Fermi level it is lowest (0.32) at +1.05 eV."]}, "run_times": {"this_property": ["Our DFT code, r²SCAN single point with density of states, 2 runs (8 atoms, 405 k-points, 2,312-point k-mesh for the density of states): 11 to 13 s each on 16 vCPUs (AMD EPYC).", "Of these, the runs added for the analysis of the shells (methods run: r²SCAN) used 3.5 vCPU-minutes.", "Of these, the runs added for the analysis of the Fermi level (methods run: r²SCAN) used 2.9 vCPU-minutes.", "A calculation may also rest on runs that weren't added for it."]}}